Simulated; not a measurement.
{"series": "The resistance of grain boundaries in Nb (bcc): symmetric tilt about [-111]", "what_changes": "the tilt angle, which is 0° on (110). A member keeps its usual name, which may be another description of the same boundary.", "about": "These values are gathered from the members' own records, and the series may have further members that aren't given here. A pair of members is compared in the methods that have both. The methods disagree on it if two put it in opposite orders, each by more than any stated margin, and it's otherwise too close to tell if one is within that margin. Signs are counted likewise. A percentage is null where the mean size is within the margin. Agreement between methods doesn't show that they're right.", "quantities": [{"quantity": "the specific resistance at 300 K, in fΩ m²", "methods_and_checks": ["Landauer transmission from plane-wave DFT, in r²SCAN, PBEsol and LAK (the meta-GGA of Lebeda, Aschebrock and Kümmel), across one flat, ordered boundary that r²SCAN relaxed from potentials' proposals. The resistance leaves out the perfect crystals' ballistic one. This method missed its lab check. As a share of what measured polycrystals show for each boundary crossed, which is itself uncertain by up to twofold, the median resistance of clean coincidence boundaries was about 90% in Al, 20% in Cu and 20% in Ni. Against less certain measurements it was about 50% in Au and 80% in Mo. Aluminium's coherent twin resisted 9 times as much as in its one measurement, in each of two programs. Earlier studies by this method missed too, as real boundaries in bulk metals resisted more than the calculated ones."], "members": [{"member": "Σ43 (761)[-111] symmetric tilt boundary, at 15.2°", "r²SCAN": 0.466, "PBEsol": 0.446, "LAK": 0.485}, {"member": "Σ31 (651)[-111] symmetric tilt boundary, at 17.9°", "note": "The bicrystal in which it was searched was distorted even in its grains' middles, so thicker grains may have another form.", "r²SCAN": 0.482, "PBEsol": 0.466, "LAK": 0.5}, {"member": "Σ21 (541)[-111] symmetric tilt boundary, at 21.8°", "r²SCAN": 0.522, "PBEsol": 0.503, "LAK": 0.544}, {"member": "Σ13 (431)[-111] symmetric tilt boundary, at 27.8°", "r²SCAN": 0.557, "PBEsol": 0.537, "LAK": 0.578}, {"member": "Σ39 (752)[-111] symmetric tilt boundary, at 32.2°", "r²SCAN": 0.582, "PBEsol": 0.558, "LAK": 0.609}, {"member": "Σ7 (321)[-111] symmetric tilt boundary, at 38.2°", "r²SCAN": 0.631, "PBEsol": 0.604, "LAK": 0.662}, {"member": "Σ19 (532)[-111] symmetric tilt boundary, at 46.8°", "note": "The bicrystal in which it was searched was distorted even in its grains' middles, so thicker grains may have another form.", "r²SCAN": 0.589, "PBEsol": 0.566, "LAK": 0.615}, {"member": "Σ37 (743)[-111] symmetric tilt boundary, at 50.6°", "note": "The bicrystal in which it was searched was distorted even in its grains' middles, so thicker grains may have another form.", "r²SCAN": 0.552, "PBEsol": 0.531, "LAK": 0.577}, {"member": "Σ3 (112)[1-10] symmetric tilt boundary, at 60.0°", "r²SCAN": 0.351, "PBEsol": 0.344, "LAK": 0.358}], "agreement": {"margin": 0.02, "all methods": {"on_each_member's_sign": {"agree": 9, "disagree": 0}, "on_each_pair's_order": {"agree": 33, "disagree": 0, "too_close_to_tell": 3}}, "PBEsol against r²SCAN": {"on_each_member's_sign": {"agree": 9, "disagree": 0}, "on_each_pair's_order": {"agree": 33, "disagree": 0, "too_close_to_tell": 3}, "mean_difference": -0.0197, "mean_absolute_difference_as_percent_of_the_mean_size": 3.7, "mean_absolute_difference_in_changes_between_members_as_percent_of_their_mean_size": 6.6}, "LAK against r²SCAN": {"on_each_member's_sign": {"agree": 9, "disagree": 0}, "on_each_pair's_order": {"agree": 33, "disagree": 0, "too_close_to_tell": 3}, "mean_difference": 0.0218, "mean_absolute_difference_as_percent_of_the_mean_size": 4.1, "mean_absolute_difference_in_changes_between_members_as_percent_of_their_mean_size": 8.2}}}]}